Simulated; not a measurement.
{"formula": "Ti3Au2Al", "space_group": "P4/mmm", "property": "Mössbauer parameters", "of": {"nucleus": "197Au"}, "method": {"name": "r²SCAN", "program": "dft", "known_error": "Those of linear gold(I) were 11 to 38% too small, and those of square-planar gold(III) up to 1.9 mm/s off, most of all where the measured one is near zero. These runs use the DFT code's usual PAW data, as the ground state did."}, "notes": ["The hyperfine field rests on the calculated magnetic order, leaves out its orbital and dipolar parts, which can be as large, and isn't given as a value. It has hardly been tested at this nucleus, and may be several times off.", "Spin–orbit coupling is left out, which can move the gradients at and beside Au. In our tests it moved some heavy elements' by next to nothing, and Bi's in Bi₂Se₃ by over half.", "The gradients are those of the magnetic state, whose order, uneven filling of the orbitals or slight distortion can give a site a gradient or an asymmetry that the structure's symmetry forbids.", "The line was fitted to shifts from −1.47 to +2.45 mm/s, so one outside that range may be further off.", "The remaining notes are on the crystal's structure and ground state.", "r²SCAN can give a metal moments that are too large, or that the real one lacks, and can choose the wrong order."], "structure": {"cell": {"a": 2.891, "c": 11.965}, "sites": [["Ti", "1a", 0, 0, 0], ["Ti", "2g", 0, 0, 0.3352], ["Au", "2h", 0.5, 0.5, 0.1672], ["Al", "1d", 0.5, 0.5, 0.5]], "relaxed_in": "r²SCAN", "starting_structure": "a calculated one from the Alexandria database"}, "values": {"sites": {"Au": {"isomer_shift_mm_per_s": null, "quadrupole_splitting_mm_per_s": -2.17, "Vzz_1e21_V_per_m2": -20.5, "asymmetry": 0, "Vzz_axis": "along c", "contact_hyperfine_field_T": null}}}, "ground_state": {"method": "r²SCAN", "program": "dft", "energy_above_hull_meV_per_atom": 64, "magnetic_order": "ferrimagnetic"}, "notes_on_the_results": {"notes": ["The parameters are for atoms at rest. Velocities are for the γ ray of 77.3 keV. The splitting has the sign of eQVzz, for the ground level's tabulated quadrupole moment Q of +547 mb (Stone, IAEA, INDC(NDS)-0833, 2021).", "At Au the isomer shift comes out as +4.36 mm/s.", "At Au the calculation gives a contact hyperfine field of +3.3 T, counted as positive along the crystal's net spin moment.", "By Löwdin's projections in the DFT code, Au's d orbitals hold 9.58 electrons, and dxy + dx²−y² − (dxz + dyz)/2 − dz² is +0.03, with z along the axis of Vzz. These counts move charge from anions to cations, so they compare only between sites with like neighbours, and to about 0.03 electron. A positive imbalance makes Vzz more positive, but uneven p orbitals, which aren't counted, often outweigh it.", "The isomer shift is against a source in Pt, from the density at the nucleus by a straight line that is fitted to the measured shifts of 12 sites. It misses those by nearly a fifth of their range, so the shift isn't given as a value."]}, "run_times": {"this_property": ["r²SCAN single point with electric field gradients (6 atoms, 3,920 k-points, spin-polarised): 5.5 min on 4 vCPUs (Intel Xeon).", "r²SCAN single point with electric field gradients on a coarser k-mesh as a check (6 atoms, 1,936 k-points, spin-polarised): 66 s on 4 vCPUs (Intel Xeon).", "r²SCAN single point (6 atoms, 864 k-points, spin-polarised): 1.8 min on 4 vCPUs (Intel Xeon).", "Together these used 33 vCPU-minutes."]}}